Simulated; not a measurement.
{"formula": "GaTe", "space_group": "C2/m", "property": "lattice thermal conductivity", "of": {"temperature_K": 600}, "method": {"name": "the phonons' Boltzmann equation with three-phonon, four-phonon and isotope scattering, and wave-like tunnelling between branches, on forces from r²SCAN+rVV10", "program": "The DFT code, phono3py 4.13 and FourPhonon 1.3, with our own scripts for the force constants", "known_error": "In our test of r²SCAN+rVV10 near 300 K on 14 crystals of layers or chains, and none of molecules, it was typically a factor of 1.4 from the measured value, and mostly too high."}, "notes": ["The conductivity is a mean over directions, for the perfect lattice as it is at 0 K, whether or not that survives to this temperature.", "The force constants were fitted to the forces in 118 randomly displaced supercells, with Born charges found by perturbation theory with r²SCAN.", "Across weak bonds the value is the least sure: in three layered crystals, other random supercells moved it by 11 to 24%, and the ratio of the best direction to the worst by up to 37%.", "The strongest bonds set the cubic forces' share, which says little of a loosely held atom.", "The carriers' medians are weighted by the heat that each mode carries, and that of the free path needn't be the product of the other two. These medians follow whichever modes still carry the heat, so more scattering can raise them.", "The carriers' speed along a direction is only its part that way, and the figures that name no direction are of the mean.", "Branches are counted from the lowest at each wavevector.", "The phonons' mesh has 714 wavevectors, and a listed mode's share of the heat is that of all its equivalent wavevectors together. The modes nearest Γ also stand for the longer waves that the mesh misses, so their shares, and those of the lowest frequencies, depend on the mesh. The four-phonon rates are sampled at random, so the lifetime and share of a mode that is scattered mostly that way can be far off.", "Tunnelling between branches is in the conductivity, and is left out of the shares of the heat and of the medians. Tunnelling isn't calculated again for any figure in grains, with one isotope or without four-phonon scattering.", "The grains' walls are taken to scatter every phonon.", "Wavevectors q are in the reciprocal axes of the conventional cell.", "The values leave out spin–orbit coupling.", "The remaining notes are on the crystal's structure and ground state.", "The gap in r²SCAN+rVV10 is typically 20 to 30% too narrow, by our tests."], "values": {"conductivity_W_per_m_K": 2.5, "conductivity_by_axis_W_per_m_K": {"a": 1.1, "b": 4.6, "c": 1.3}, "principal_conductivities_W_per_m_K": [0.57, 2.3, 4.6], "isotopically_pure_conductivity_W_per_m_K": 2.5, "conductivity_in_100_nm_grains_W_per_m_K": 1.7, "lattice_thermal_diffusivity_mm2_per_s": 1.9, "isochoric_heat_capacity_MJ_per_m3_K": 1.35, "heat_carriers": {"median_free_path_nm": 31, "median_speed_km_per_s": 1.6, "median_lifetime_ps": 18, "percent_of_heat_capacity_that_carries_half_the_heat": 1.6}, "heat_carriers_along_the_best_direction": {"median_speed_km_per_s": 1.4, "median_lifetime_ps": 15, "percent_of_heat_capacity_that_carries_half_the_heat": 1.8}, "heat_carriers_along_the_worst_direction": {"median_speed_km_per_s": 0.73, "median_lifetime_ps": 27, "percent_of_heat_capacity_that_carries_half_the_heat": 0.38}, "frequency_below_which_heat_is_carried_cm-1": {"50%": 33, "90%": 74}, "percent_of_heat_by_frequency_cm-1": {"0 to 10": 5, "10 to 20": 20, "20 to 30": 21, "30 to 40": 15, "40 to 50": 15, "50 to 60": 7, "60 to 70": 5, "70 to 80": 5, "80 to 90": 3, "over 90": 3}, "percent_of_heat_by_branch": {"1": 15, "2": 26, "3": 24, "4": 8, "5": 5, "6": 3, "7 to 36": 18}, "modes_that_carry_the_most_heat": [{"branch": 3, "at": "q = (0, 1/17, 1/7)", "equivalent_wavevectors": 4, "frequency_cm-1": 21, "speed_km_per_s": 3.4, "lifetime_ps": 82, "percent_of_heat": 3.8}, {"branch": 2, "at": "q = (0, 0, 1/7)", "equivalent_wavevectors": 2, "frequency_cm-1": 7, "speed_km_per_s": 1.9, "lifetime_ps": 490, "percent_of_heat": 3.6}, {"branch": 3, "at": "q = (0, 1/17, 0)", "equivalent_wavevectors": 2, "frequency_cm-1": 18, "speed_km_per_s": 3.6, "lifetime_ps": 110, "percent_of_heat": 3.3}, {"branch": 2, "at": "q = (1/3, 1/17, 0)", "equivalent_wavevectors": 4, "frequency_cm-1": 15, "speed_km_per_s": 1.9, "lifetime_ps": 120, "percent_of_heat": 2.2}, {"branch": 3, "at": "q = (0, 0, 1/7)", "equivalent_wavevectors": 2, "frequency_cm-1": 16, "speed_km_per_s": 3.4, "lifetime_ps": 67, "percent_of_heat": 1.7}, {"branch": 3, "at": "q = (1/3, 0, 0)", "equivalent_wavevectors": 2, "frequency_cm-1": 17, "speed_km_per_s": 2.7, "lifetime_ps": 64, "percent_of_heat": 1.5}, {"branch": 3, "at": "q = (1/3, 1/17, −1/7)", "equivalent_wavevectors": 4, "frequency_cm-1": 22, "speed_km_per_s": 3.1, "lifetime_ps": 32, "percent_of_heat": 1.5}, {"branch": 3, "at": "q = (1/3, 1/17, 0)", "equivalent_wavevectors": 4, "frequency_cm-1": 26, "speed_km_per_s": 3.1, "lifetime_ps": 26, "percent_of_heat": 1.2}], "heat_capacity_weighted_anharmonic_linewidth_percent_of_frequency": 2.0, "cubic_forces_at_classical_thermal_displacements_percent_of_harmonic": 26, "four_phonon_percent_of_heat_carrying_phonons_scattering": 15, "tunnelling_percent_of_conductivity": 3}, "structure": {"cell": {"a": 17.595, "b": 4.084, "c": 10.543, "beta": 105.3}, "sites": [["Ga", "4i", 0.0629, 0, 0.0824], ["Ga", "4i", 0.2604, 0, 0.6986], ["Ga", "4i", 0.3623, 0, 0.583], ["Te", "4i", 0.0409, 0, 0.3253], ["Te", "4i", 0.3395, 0, 0.3249], ["Te", "4i", 0.345, 0, 0.9482]], "relaxed_in": "r²SCAN+rVV10", "starting_structure": "a measured one from the Crystallography Open Database"}, "ground_state": {"method": "r²SCAN+rVV10", "program": "dft", "energy_above_hull_meV_per_atom": 0, "magnetic_order": "none"}, "notes_on_the_results": {"notes": ["The direction of the lowest principal value lies 33° from a.", "The conductivity would be 21% higher without four-phonon scattering, and 8% lower in the relaxation-time approximation.", "Our own correction for the longest sound waves, which phono3py's mesh samples poorly, gives 10% of the conductivity.", "A separate calculation of its harmonic spectrum, by frozen waves, found no imaginary mode at its own wavevectors."]}, "run_times": {"this_property": ["Drawing of randomly displaced supercells: 1 s on 4 vCPUs (Intel Xeon).", "r²SCAN+rVV10 single point, 122 runs: from 9 s (48 atoms, 4 k-points) to 50 s (60 atoms, 18 k-points) on 16 vCPUs (AMD EPYC), summing to 31 min.", "r²SCAN DFPT permittivity and Born charges with their ground state (12 atoms, 60 k-points, 60-point k-mesh for the density and further k-points of its own for the field's response): 92 s on 16 vCPUs (AMD EPYC).", "phono3py and FourPhonon, phonon Boltzmann transport with three-phonon scattering and randomly sampled four-phonon processes, after a fit of force constants to given forces (12 atoms, 714 three-phonon q-points): 6.4 min on 16 vCPUs (AMD EPYC).", "Together these used 10 vCPU-hours."]}}